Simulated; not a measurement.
{"material": "amorphous Si₆₅N₁₈O₉C₈ at 2.671 g/cm³", "nominal_atomic_percent": {"C": 8.0, "N": 18.0, "O": 9.0, "Si": 65.0}, "how_its_cells_were_made": "Learned potentials (NEPs) cooled 6 melts of about 100 atoms (starting temperature 3500 to 4500 K) at 8.1 to 39 K/ps, at the stated density. Of several coolings of each, the amorphous one of lowest energy was annealed by the learned potential PET-MAD. The amorphous ones were 3 from NEP89 and 3 from the NEP fitted to PBEsol. VASP, in r²SCAN+rVV10 without spin, then relaxed each glass's atoms at 0 K. Springs hindered gas molecules from forming while it was hot, and O from bonding to C or H. The density is an input. So fast a quench leaves far more dangling bonds than a real film has, and the composition may really crystallise or unmix.", "cell": "Number 3 of 6. One cell's values scatter about the glass's.", "atoms_in_the_cell": {"C": 8, "N": 18, "O": 9, "Si": 65}, "structure": {"method": "A learned potential's quench, last relaxed in r²SCAN+rVV10 by our DFT code.", "cubic_cell_side_angstrom": 11.295, "positions_angstrom": {"C": [[7.39, 2.42, 5.83], [9.89, 2.06, 4.28], [10.96, 4.62, 0.16], [10.58, 7.5, 10.87], [2.19, 3.21, 11.12], [2.03, 6.48, 10.27], [7.26, 5.04, 7.27], [8.65, 8.74, 4.63]], "N": [[6.9, 4.96, 1.15], [5.01, 2.72, 0.85], [4.65, 8.08, 10.24], [6.61, 0.72, 10.23], [9.63, 5.48, 8.96], [5.72, 0.28, 2.31], [8.25, 7.81, 7.57], [9.94, 3.59, 6.88], [5.26, 8.72, 1.64], [6.19, 3.65, 9.96], [0.67, 3.79, 9.0], [7.11, 2.67, 2.74], [7.98, 2.37, 8.46], [8.52, 2.82, 0.11], [4.48, 5.48, 0.03], [4.58, 5.66, 8.62], [7.1, 6.21, 9.63], [5.05, 6.51, 5.85]], "O": [[3.11, 7.48, 7.38], [1.5, 5.93, 4.81], [10.5, 7.35, 5.55], [0.31, 5.6, 7.1], [0.97, 3.44, 5.43], [2.97, 4.86, 6.68], [3.28, 3.98, 4.25], [9.09, 4.31, 2.51], [10.38, 4.98, 4.7]], "Si": [[3.63, 1.97, 11.22], [0.1, 6.09, 5.61], [4.08, 2.5, 4.09], [2.21, 4.51, 5.31], [7.97, 1.91, 4.16], [5.56, 2.87, 5.83], [5.68, 9.99, 6.68], [5.0, 7.95, 4.78], [4.54, 10.26, 2.16], [5.52, 2.01, 2.34], [8.22, 3.47, 7.13], [1.19, 0.47, 8.85], [8.81, 7.54, 3.04], [11.17, 8.89, 7.94], [0.78, 2.36, 10.06], [4.99, 0.95, 7.34], [7.95, 3.61, 1.58], [9.32, 10.41, 11.18], [0.94, 8.88, 1.73], [7.53, 6.41, 0.01], [1.31, 4.71, 10.37], [10.65, 1.65, 2.52], [5.56, 4.19, 0.17], [0.75, 7.87, 9.88], [10.33, 2.82, 0.32], [9.42, 8.39, 6.35], [3.62, 5.64, 1.59], [7.32, 1.2, 7.3], [7.47, 9.33, 8.07], [7.19, 10.31, 10.35], [3.92, 6.49, 10.04], [10.78, 4.55, 8.06], [6.15, 5.0, 8.84], [4.94, 7.26, 2.61], [10.33, 0.45, 5.36], [0.52, 5.19, 1.71], [8.21, 6.27, 8.31], [1.36, 0.41, 2.86], [4.91, 0.62, 9.66], [10.03, 8.49, 0.97], [3.98, 9.6, 9.6], [6.21, 5.2, 5.65], [2.82, 0.68, 4.75], [1.17, 9.38, 3.95], [2.74, 0.02, 1.01], [1.44, 9.62, 6.38], [10.62, 3.35, 5.33], [6.87, 9.41, 4.68], [9.84, 5.9, 10.69], [3.93, 6.11, 7.11], [3.55, 9.75, 4.2], [1.87, 10.05, 10.46], [9.21, 11.17, 2.06], [10.4, 10.8, 9.08], [2.25, 3.56, 1.78], [3.53, 9.11, 7.33], [1.86, 6.91, 0.89], [5.98, 8.42, 0.08], [10.03, 9.93, 3.89], [7.39, 2.35, 10.06], [6.84, 6.05, 2.94], [9.01, 10.94, 7.21], [1.18, 0.62, 6.45], [10.02, 5.53, 3.06], [7.18, 11.17, 3.22]]}}, "density": {"method": "It's an input.", "g_per_cm3": 2.67}, "pressure": {"method": "The static pressure at that density, in r²SCAN+rVV10 by our DFT code.", "known_error": "It was within 1.5 GPa of VASP's in 19 films. It depends on the quench, and isn't a prediction of a deposited film's stress.", "gpa": -0.5}, "thermal_conductivity": {"method": "Calculated by the harmonic theory of Allen and Feldman, in r²SCAN+rVV10 without spin, by our plane-wave PAW DFT code. That relaxed the cell's atoms again at its volume, to 0.003 eV/Å, and found its force constants by perturbation theory, at 500 eV and the k-point (¼, ¼, ¼). They were interpolated to 4×4×4 wavevectors. The long-ranged forces of the Born charges are left out in this cell, where the filled and empty levels at that k-point, which may be a defect's, lie within 0.5 eV, and the levels there are smeared by 0.05 eV. A mode's diffusivity sums its couplings to the others by the heat flux, and we gave that sum's delta function a Gaussian's standard deviation of 1.3 meV, which is four spacings of the lower half of the modes. The modes have Bose–Einstein statistics, and the structure is frozen at every temperature. Anharmonicity, the long free paths of sound waves, any electrons' heat and a film's interfaces are left out.", "known_error": "It failed its check, and can read far too low. For 17 films of silicon nitride, silicon and carbon at room temperature, it gave a median 0.7 of the measured value, and 0.4 to 1.0 for eight in ten. It told them apart no better than one constant does. Hydrogenated silicon came out at a third of the measured value, and a bulk diamond-like carbon at under a tenth. Three carbon films read 0.8 to 1.5 at room temperature, and 0.4 to 0.9 at 100 K.", "cautions": ["Some of these results are doubtful; see the notes after them."], "at_300_k_w_per_m_k": 0.837, "along_x_y_and_z_at_300_k_w_per_m_k": [0.854, 0.802, 0.853], "by_temperature_w_per_m_k": {"100 K": 0.429, "150 K": 0.608, "200 K": 0.72, "250 K": 0.79, "300 K": 0.837, "400 K": 0.891, "500 K": 0.919, "600 K": 0.936}, "notes_on_the_results": {"cautions": ["In this cell, halving or doubling the Gaussian changes the value at 100 K by 15%."]}}, "run_times": ["r²SCAN+rVV10 relaxation, perturbation theory and Allen–Feldman sums in our DFT code (100 atoms): 733 s on 16 vCPUs (AMD EPYC)."]}